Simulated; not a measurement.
{"formula": "Ta3NbGa2C2", "space_group": "P3m1", "property": "plasma frequency and Fermi velocity", "method": {"name": "r²SCAN", "program": "The DFT code and BoltzTraP2 26.3.1", "known_error": "In our tests on 28 metals, its plasma frequencies missed the measured ones by 13% in the median and were mostly too high, most of all in the magnets Fe and FeSn, at 1.7 and 2.6 times the measured."}, "notes": ["BoltzTraP2 interpolated the bands from 550 irreducible k-points. The sums over the Fermi surface are at 300 K, without spin–orbit coupling. The plasma frequency is Drude's, unscreened. All electrons are taken to have one mean free path λ, which isn't calculated. Correlations that make electrons heavier are left out."], "values": {"plasma_frequency_eV": 4.81, "rms_fermi_velocity_1e5_m_per_s": 5.77, "resistivity_times_mean_free_path_1e-16_ohm_m2": 13.5, "lowest_plasma_frequency_eV": 2.74, "highest_plasma_frequency_eV": 5.56, "resistivity_times_mean_free_path_along_best_axis_1e-16_ohm_m2": 10.4, "resistivity_times_mean_free_path_along_worst_axis_1e-16_ohm_m2": 34.4}, "structure": {"cell": {"a": 3.114, "c": 13.563}, "sites": [["Ta", "1a", 0, 0, 0], ["Ta", "1a", 0, 0, 0.318], ["Ta", "1b", "1/3", "2/3", 0.499], ["Nb", "1b", "1/3", "2/3", 0.8188], ["Ga", "1a", 0, 0, 0.6588], ["Ga", "1b", "1/3", "2/3", 0.159], ["C", "1c", "2/3", "1/3", 0.4086], ["C", "1c", "2/3", "1/3", 0.9106]], "relaxed_in": "r²SCAN", "starting_structure": "a calculated one from the Open Quantum Materials Database"}, "ground_state": {"method": "r²SCAN", "program": "dft", "energy_above_hull_meV_per_atom": 9, "magnetic_order": "none"}, "notes_on_the_results": {"notes": ["The plasma frequency is 5.56 eV in the ab plane and 2.74 along c, with a root mean square of 4.81. On their own k-mesh, these sums have 0.38 states per eV and atom at the Fermi level.", "The resistivity times λ is 10.4 × 10⁻¹⁶ Ω m² in the ab plane and 34.4 along c, with a harmonic mean of 13.5."]}, "run_times": {"this_property": ["r²SCAN single point with band energies, 2 runs (8 atoms, 441 k-points): 18 s (bands at 100 k-points) and 28 s (bands at 181 k-points) on 4 vCPUs (AMD EPYC).", "r²SCAN single point with band energies, 3 runs (8 atoms, 441 k-points): from 15 s (bands at 320 k-points) to 19 s (bands at 550 k-points) on 16 vCPUs (AMD EPYC), summing to 49 s.", "BoltzTraP2, band interpolation and Boltzmann transport, 3 runs (8 atoms, 5 bands): from 8 s (100 irreducible k-points) to 9 s (550 irreducible k-points) on 4 vCPUs (AMD EPYC), summing to 26 s.", "Together these used 18 vCPU-minutes."]}}